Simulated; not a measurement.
{"formula": "Ag2MnAsSe4", "space_group": "I-4", "property": "orbital make-up of the electronic states", "method": {"name": "r²SCAN+rVV10, with Löwdin's projections of the states", "program": "our DFT code", "known_error": "In our tests on 61 crystals, our DFT code and VASP agreed within 0.05 eV on a centre and 1 point on a share nine times in ten, but another choice of orbitals often changes a share by 10 to 60% of itself, and typically moves a centre by 0.1 eV, or by 0.3 for an early metal's d and 0.7 for a metal's p."}, "notes": ["Our DFT code projects the states on free atoms' orbitals, made orthogonal by Löwdin's method, and our own script averages over energy, so counts and shares are approximate.", "A shell's centre is the mean energy of the middle 80% of its filled states, over all its element's atoms, and its marks are the means around their 10% and 90% points. Its count includes its share of the bonds, so a formally empty shell has one too.", "Energies are from the Fermi level, and states are counted down to −12 eV, or −17 for As 4s, As 4p and Se 4p. A shell may have gaps between its marks, so its centre is a mean and needn't be a level. Weight in a distant band can pull a mark far out, and the centre too.", "Densities of states are of both spins, and are converged to about 5%, except beside narrow peaks and in dips. Those at the Fermi level are averaged over about 0.1 eV, so beside a steep edge they take in its tail.", "The rest of the states lies in shells that aren't named, such as most elements' outer s, or in no orbital, as between the atoms. Most metals' empty p shells aren't projected on, so their neighbours' counts and shares take in part of that weight.", "These states are calculated without spin–orbit coupling, which would split Se 4p.", "The remaining notes are on the crystal's structure and ground state.", "r²SCAN+rVV10 can give a metal moments that are too large, or that the real one lacks, and can choose the wrong order."], "caution": "The crystal's structure or ground state is in some doubt; see the notes after the results.", "structure": {"cell": {"a": 6.029, "c": 11.267}, "sites": [["Ag", "2a", 0, 0, 0], ["Ag", "2c", 0, 0.5, 0.25], ["Mn", "2b", 0, 0, 0.5], ["As", "2d", 0, 0.5, 0.75], ["Se", "8g", 0.2288, 0.2511, 0.6235]], "relaxed_in": "r²SCAN+rVV10", "starting_structure": "a calculated one from the Alexandria database"}, "values": {"filled_shells": {"Ag 4d": {"electrons_per_atom": 9.8, "centre_eV": -3.73, "lower_mark_eV": -4.7, "upper_mark_eV": -1.9}, "Mn 3d": {"electrons_per_atom": 5.4, "centre_eV": -3.05, "lower_mark_eV": -4.5, "upper_mark_eV": -1.2}, "As 4s": {"electrons_per_atom": 1.8, "centre_eV": -11.49, "lower_mark_eV": -14.9, "upper_mark_eV": -3.5}, "As 4p": {"electrons_per_atom": 2.7, "centre_eV": null, "lower_mark_eV": null, "upper_mark_eV": -2.4}, "Se 4p": {"electrons_per_atom": 4.7, "centre_eV": -3.26, "lower_mark_eV": -5.4, "upper_mark_eV": -0.8}}, "states_at_the_fermi_level_per_eV_per_atom": 0.076, "mean_states_per_eV_per_atom_in_ranges_from_the_fermi_level": {"−1.5 to 0 eV": 0.57, "−0.3 to 0 eV": 0.41, "0 to 0.3 eV": 0.06, "0 to 1.5 eV": 0.16}, "shares_at_the_fermi_level_percent": {"Se 4p": 65, "As 4s": 10, "Mn 3d": 10, "Ag 4d": 9, "As 4p": 1, "the rest": 5}, "states_at_the_fermi_level_per_eV_per_atom_of_its_element": {"Ag 4d": 0.028, "Mn 3d": 0.06, "As 4s": 0.063, "As 4p": 0.005, "Se 4p": 0.099}}, "ground_state": {"method": "r²SCAN+rVV10", "program": "our DFT code", "energy_above_hull_meV_per_atom": 103, "magnetic_order": "ferromagnetic"}, "notes_on_the_results": {"notes": ["Part of As 4p lies far down, among the s bands, which pull its lower mark down to −12.2 eV, and can pull its centre too, which comes out at −5.33 eV, so neither is given as a value.", "Within 1.5 eV of the Fermi level the density of states, per eV and atom and averaged over about 0.1 eV, is highest (0.98) at −1.35 eV. It stays above half of that from −2.78 to −0.88 eV, which reaches beyond those 1.5 eV. Within 1.5 eV of the Fermi level it is lowest (0.007) at +1.00 eV.", "The remaining notes are on the crystal's structure and ground state.", "The Mn ions lie on a symmetry axis and, by a rough count from the net moment, may have their d level partly filled, and no run started from a Jahn–Teller distortion that alternates from ion to ion. So r²SCAN+rVV10 could have missed a gap that needs such a distortion, or an order of the orbitals or charges.", "The ground state's bands, in r²SCAN+rVV10, touch or overlap only slightly, and that functional can close a real gap."]}, "run_times": {"this_property": ["Our DFT code, r²SCAN+rVV10 single point with density of states (8 atoms, 7×7×7 k-mesh, 13×13×13 k-mesh for the density of states, spin-polarised): 2.0 min on 16 vCPUs (AMD EPYC)."]}}